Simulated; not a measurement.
{"material": "amorphous Si₄₅Y₃₅B₂₀ oxide", "nominal_atomic_percent": {"B": 7.34, "O": 63.3, "Si": 16.51, "Y": 12.84}, "how_its_cells_were_made": "The learned potential PET-MAD-S 1.6 cooled 6 melts of about 99 atoms (starting temperature 4100 to 4400 K) at 110 to 120 K/ps, with its pressure corrected to DFT's, to 45% of their starting temperature, and then to 300 K in a few ps. VASP, in r²SCAN+rVV10 without spin, then relaxed each glass's atoms and volume at 0 K. Springs kept the hot anions from pairing. So fast a quench leaves more disorder than a real glass has, and the composition may really crystallise or unmix.", "cell": "Number 1 of 6. One cell's values scatter about the glass's.", "atoms_in_the_cell": {"B": 7, "O": 64, "Si": 17, "Y": 13}, "structure": {"method": "A learned potential's quench, last relaxed in r²SCAN+rVV10 by our DFT code.", "cubic_cell_side_angstrom": 10.889, "positions_angstrom": {"B": [[6.21, 9.79, 6.03], [7.4, 8.06, 9.89], [2.8, 8.34, 2.66], [7.54, 10.36, 2.79], [0.49, 10.56, 3.56], [0.83, 1.53, 5.03], [0.67, 6.11, 4.38]], "O": [[5.36, 8.93, 5.36], [3.11, 7.58, 3.68], [9.0, 1.28, 10.14], [10.06, 7.56, 1.57], [1.61, 5.76, 5.25], [1.72, 7.99, 1.76], [9.67, 8.95, 6.07], [0.21, 3.82, 6.86], [0.71, 5.84, 0.52], [3.51, 8.64, 10.58], [1.31, 1.34, 6.35], [1.24, 2.53, 4.27], [0.95, 0.22, 2.42], [3.86, 1.5, 6.05], [6.09, 7.19, 2.54], [6.29, 5.64, 4.49], [2.86, 10.19, 5.27], [6.26, 1.49, 4.83], [10.47, 6.93, 4.72], [5.18, 4.54, 10.41], [5.77, 3.97, 6.6], [4.1, 2.03, 2.9], [7.82, 8.39, 0.29], [7.7, 3.81, 0.6], [3.48, 9.48, 2.25], [9.99, 9.9, 0.35], [6.81, 5.59, 8.51], [7.44, 9.98, 5.47], [4.66, 1.33, 9.13], [1.14, 8.28, 6.39], [8.1, 0.66, 3.03], [5.64, 2.2, 0.63], [0.71, 5.82, 3.04], [2.77, 10.79, 7.96], [0.4, 9.21, 3.83], [6.88, 2.85, 9.33], [3.13, 3.67, 7.98], [8.04, 1.45, 7.71], [6.23, 10.04, 2.78], [7.38, 7.25, 6.46], [5.34, 4.52, 2.29], [2.74, 6.07, 9.83], [1.2, 8.32, 9.61], [8.46, 9.28, 2.59], [8.84, 1.93, 5.19], [6.08, 8.16, 9.7], [5.48, 10.54, 10.85], [1.56, 3.56, 10.49], [5.83, 10.46, 7.16], [0.71, 0.67, 10.18], [9.4, 3.55, 8.84], [9.35, 5.89, 7.48], [3.18, 0.97, 0.24], [0.06, 0.45, 4.63], [0.41, 5.47, 8.91], [3.54, 7.85, 8.15], [7.96, 5.47, 2.47], [7.58, 3.14, 3.17], [2.7, 4.09, 2.2], [9.98, 3.57, 1.97], [4.11, 4.1, 4.5], [8.34, 7.68, 8.94], [4.29, 5.98, 6.27], [9.94, 10.22, 8.55]], "Si": [[0.58, 6.79, 1.78], [0.02, 8.4, 5.22], [6.3, 3.49, 10.75], [8.38, 2.31, 9.02], [1.4, 5.12, 10.16], [6.37, 5.62, 2.83], [4.78, 1.09, 10.77], [10.11, 0.11, 9.96], [10.28, 4.59, 7.94], [9.13, 8.79, 1.19], [5.18, 4.91, 5.46], [8.44, 3.94, 2.05], [7.83, 6.49, 7.77], [7.69, 1.84, 4.12], [2.69, 7.7, 9.52], [4.06, 3.63, 2.89], [2.73, 0.4, 6.44]], "Y": [[3.25, 7.86, 5.78], [4.54, 0.29, 3.97], [7.26, 7.95, 4.51], [10.53, 8.09, 8.11], [1.08, 2.79, 1.94], [4.69, 9.78, 8.84], [1.83, 10.06, 0.61], [5.38, 8.68, 1.1], [9.2, 0.2, 6.38], [2.41, 1.97, 9.16], [2.21, 3.81, 5.99], [4.67, 5.27, 8.47], [5.84, 1.9, 7.13]]}}, "density": {"method": "The volume that VASP's r²SCAN+rVV10 gave after the learned potential's quench.", "known_error": "It was 4% from the measured density (root mean square) in 45 oxide glasses and dense films.", "g_per_cm3": 3.51}, "thermal_conductivity": {"method": "Calculated by the harmonic theory of Allen and Feldman, in r²SCAN+rVV10 without spin, by our plane-wave PAW DFT code. That relaxed the cell's atoms again at its volume, to 0.003 eV/Å, and found its force constants by perturbation theory, at 500 eV and Γ. They were interpolated to 4×4×4 wavevectors, with the long-ranged forces of the Born charges. A mode's diffusivity sums its couplings to the others by the heat flux, and we gave that sum's delta function a Gaussian's standard deviation of 1.3 meV, which is four spacings of the lower half of the modes. The modes have Bose–Einstein statistics, and the structure is frozen at every temperature. Anharmonicity, the long free paths of sound waves, any electrons' heat and a film's interfaces are left out.", "known_error": "It usually reads low, and it failed its check on films. For about 55 bulk oxide glasses at room temperature, it gave a median 0.8 of the measured value, and 0.65 to 1.1 for eight in ten. About a quarter of those were measured as diffusivities, which we multiplied by our own heat capacities. For 19 oxide and nitride films the median was 0.8 too, but that range was 0.5 to 1.6, and it predicted the changes between one laboratory's films no better than assuming none. In–Zn and In–Ga–Zn oxides read 0.45 to 0.75, and no oxide of Hf or Zr could be checked. Other temperatures are nearly unchecked, and the cold values can be much lower still, as Si₃N₄'s was at 100 K.", "at_300_k_w_per_m_k": 0.753, "along_x_y_and_z_at_300_k_w_per_m_k": [0.736, 0.768, 0.756], "by_temperature_w_per_m_k": {"100 K": 0.439, "150 K": 0.572, "200 K": 0.656, "250 K": 0.713, "300 K": 0.753, "400 K": 0.807, "500 K": 0.841, "600 K": 0.862}}, "dielectric_response": {"method": "Perturbation theory in r²SCAN+rVV10 by our DFT code, on a shifted 2×2×2 mesh, with the ions' part from the harmonic modes at Γ. One soft mode can dominate that part in a cell.", "known_error": "These weren't themselves checked against measurements. In 356 oxide cells both constants were a median 2% above those of a method in VASP, whose static constant erred by about 25% against measured oxides. That one was 1.6 to 1.8 times too high for five of nine films with much La or Zr, and only 0.4 to 0.6 of the four highest measured constants, those of Nb₂O₅, SrTa₂O₆, LaLuO₃ and a bismuth borate.", "electronic_dielectric_constant": 2.88, "static_dielectric_constant": 10.5, "mean_born_charges_e": {"B": 2.16, "O": -1.86, "Si": 3.29, "Y": 3.66}}, "run_times": ["r²SCAN+rVV10 relaxation, perturbation theory with a field and Allen–Feldman sums in our DFT code (101 atoms): 457 s on 16 vCPUs (AMD EPYC)."]}